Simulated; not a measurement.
{"formula": "Bi2O3", "space_group": "P2_1/c", "property": "electronic permittivity and Born charges", "method": {"name": "HSE06 perturbation theory, with the ions held, on the structure from r²SCAN", "program": "dft", "known_error": "In our tests of HSE06 on 19 crystals without moments, the electronic permittivity was typically 2% from the measured one, and at worst 35% too low."}, "notes": ["The indices and the reflectance, at normal incidence, hold well below the gap and above the vibrations, and the polarisability is by Clausius and Mossotti's relation. A single permittivity is a mean over directions, and the single index and the reflectance follow from the mean electronic permittivity. The principal indices are listed lowest first, and the birefringence is their spread.", "Tensors have x along a and y in the plane of a and b, and a Born tensor is that of the atom at its site's listed position, with a row for each direction of the field. An element's sites are numbered in the structure's order.", "The structure's stability wasn't tested in HSE06.", "The values leave out spin–orbit coupling.", "The remaining notes are on the crystal's structure and ground state.", "With spin–orbit coupling a gap in r²SCAN is usually too narrow, so it needn't be nearer the real one than the gap without."], "values": {"electronic_permittivity": 5.6, "refractive_index": 2.37, "principal_refractive_indices": [2.292, 2.355, 2.448], "birefringence": 0.156, "reflectance_below_the_gap": 0.165, "electronic_polarisability_Å3_per_formula_unit": 12.1, "electronic_permittivity_tensor": [[5.85, 0, 0.21], [0, 5.25, 0], [0.21, 0, 5.69]], "born_charges_e": [{"site": "Bi1", "mean": 4.11, "tensor": [[4.36, 0.54, 0.08], [0.81, 3.56, 0.27], [0.09, -0.3, 4.42]]}, {"site": "Bi2", "mean": 4.42, "tensor": [[4.45, 1.11, 0.15], [0.94, 3.94, 0.27], [0.2, -0.15, 4.86]]}, {"site": "O1", "mean": -2.8, "tensor": [[-2.71, -0.01, -0.33], [0.08, -2.26, -0.38], [-0.41, -0.66, -3.42]]}, {"site": "O2", "mean": -2.79, "tensor": [[-2.84, 0.92, -0.34], [0.87, -1.89, 0.48], [-0.36, 0.58, -3.64]]}, {"site": "O3", "mean": -2.95, "tensor": [[-3.25, 0.61, 0.44], [0.09, -3.35, 0.51], [0.48, 0.35, -2.23]]}]}, "measured": ["Measured: refractive index 2.45 (monoclinic, at 589 nm, only one index listed).", "Measured: refractive index 2.42 (α (bismite), at 589 nm)."], "structure": {"cell": {"a": 5.87, "b": 8.222, "c": 7.514, "beta": 112.94}, "sites": [["Bi", "4e", 0.0239, 0.1821, 0.3623], ["Bi", "4e", 0.4589, 0.5419, 0.723], ["O", "4e", 0.232, 0.5288, 0.9911], ["O", "4e", 0.2652, 0.5478, 0.3731], ["O", "4e", 0.277, 0.1963, 0.2084]], "relaxed_in": "r²SCAN", "starting_structure": "a measured one from the Crystallography Open Database"}, "ground_state": {"method": "r²SCAN", "program": "dft", "energy_above_hull_meV_per_atom": 0, "magnetic_order": "none"}, "notes_on_the_results": {"notes": ["The field's k-mesh was a little too coarse. So the response is corrected by two thirds of the change that r²SCAN shows from that mesh to a converged one, since HSE06's electronic permittivity changed by about that share in our tests. Uncorrected, its mean is 5.56.", "The remaining notes are on the crystal's structure and ground state.", "Without spin–orbit coupling, a wide gap in r²SCAN of an oxide of Bi is typically within about 10% of the measured edge of absorption."]}, "run_times": {"this_property": ["HSE06 single point (20 atoms, 20 k-points): 1.8 min on 16 vCPUs (AMD EPYC).", "HSE06 DFPT permittivity and Born charges with their ground state (20 atoms, 20 k-points): 21 min on 16 vCPUs (Intel Xeon).", "r²SCAN DFPT permittivity and Born charges with their ground state, 2 runs (20 atoms): 3.0 min (20 k-points) and 5.1 min (48 k-points, 288-point k-mesh for the field's response in a reduced basis) on 16 vCPUs.", "Together these used 8.1 vCPU-hours."]}}